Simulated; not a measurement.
{"formula": "In5Se8", "space_group": "F-43m", "property": "relaxed structure and formation energy", "method": {"name": "r²SCAN+rVV10", "program": "dft", "known_error": "On compounds with a large volume per atom in our tests, it missed measured formation enthalpies by 0.06 eV per atom and volumes by 1.7% on average. Its competing phases and elements may have used one too. Put on one zero, their energies agreed within 0.13 meV per atom in nine of ten, but about one magnetic run in fifty ended in another state."}, "notes": ["A learned potential took the relaxation's first steps, and DFT finished it. No distortion of lower symmetry was looked for, except any that an order of spins or orbitals brings, so the crystal may be unstable against one.", "The hull is built from a list of measured and predicted phases of these elements, in the same method. Most of those were relaxed by a learned potential and then loosely by DFT, which in a few left the potential's cell as it was.", "The states at the Fermi level are averaged over about 0.1 eV.", "A label such as In1 counts that element's sites, in the structure's order.", "The formation energy is relative to fcc In and trigonal Se.", "Our list of phases has no other structure of this formula, so none was compared."], "caution": "Some of these results are doubtful; see the notes after them.", "values": {"formation_energy_eV_per_atom": -0.586, "energy_above_hull_meV_per_atom": 62, "cohesive_energy_eV_per_atom": 3.27, "band_gap_eV": 0.0, "states_at_fermi_level_per_eV_per_atom": 0.8, "unenhanced_sommerfeld_coefficient_mJ_per_K2_per_mol_of_atoms": 1.88, "density_g_per_cm3": 5.77, "volume_Å3_per_atom": 26.7, "magnetic_order": "ferromagnetic", "kind_of_order_is_decided_in_this_method": false, "dimensions_of_bonding": 3, "is_polar": false, "nearest_neighbours_Å": {"In–Se": 2.6}, "neighbours": {"In1": "4 Se at 2.60 Å [InSe₄ tetrahedron]", "In2": "6 Se (3 at 2.70 and 3 at 2.80 Å) [InSe₆ octahedron, angles 81 to 95°]", "Se1": "4 In (1 at 2.60 and 3 at 2.80 Å)", "Se2": "3 In at 2.70 Å"}, "shortest_distances_of_other_pairs_Å": {"In–In": 3.64}, "lowest_mixture_of_other_formulas": [{"formula": "In2Se3", "space_group": "I4_1/amd", "share_of_atoms": 0.962, "formation_energy_eV_per_atom": -0.674, "structure_is_by_analogy": true}, {"formula": "Se", "share_of_atoms": 0.038}], "energy_above_that_mixture_meV_per_atom": 62}, "structure": {"cell": {"a": 11.156}, "sites": [["In", "4a", 0, 0, 0], ["In", "16e", 0.3845, 0.3845, 0.3845], ["Se", "16e", 0.1346, 0.1346, 0.1346], ["Se", "16e", 0.6261, 0.6261, 0.6261]], "relaxed_in": "r²SCAN+rVV10", "before_relaxation": {"source": "a calculated one from the Alexandria database", "space_group": "F-43m", "cell": {"a": 11.35}, "sites": [["In", "4a", 0, 0, 0], ["In", "16e", 0.3849, 0.3849, 0.3849], ["Se", "16e", 0.1351, 0.1351, 0.1351], ["Se", "16e", 0.625, 0.625, 0.625]]}}, "notes_on_the_results": {"notes": ["Through its 4 Se, In1 shares corners with 12 In (In–Se–In 119°). Through its 6 Se, In2 shares edges with 6 In, and corners with 3 In (In–Se–In 119°).", "The magnetic order is undecided, since no order with opposed spins was tried. DFT often gives a metal weak moments that the real one lacks, so this one's may not be real."]}, "run_times": {"relaxation_and_ground_state": ["The learned potential PET-MAD, first guess at the structure, which DFT may not use (13 atoms): 12 s on 4 vCPUs (AMD EPYC).", "r²SCAN+rVV10 single point, 6 runs (13 atoms): from 15 s (5×5×5 k-mesh, spin-polarised, light settings) to 66 s (7×7×7 k-mesh, spin-polarised) on 4 vCPUs, summing to 2.9 min.", "r²SCAN+rVV10 relaxation (13 atoms, 5×5×5 k-mesh, spin-polarised, 5 steps): 70 s on 4 vCPUs (Intel Xeon Platinum 8488C).", "r²SCAN+rVV10 single point with band energies, 2 runs (13 atoms, 7×7×7 k-mesh, spin-polarised): 60 s (bands at 11 k-points) and 75 s (bands at 47 k-points) on 4 vCPUs.", "r²SCAN+rVV10 single point with band energies (13 atoms, 7×7×7 k-mesh, bands at 13 k-points, spin-polarised): 19 s on 16 vCPUs (AMD EPYC).", "Together these used 31 vCPU-minutes."]}}